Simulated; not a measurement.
{"subject": "A step of wet etching: the Ge–Si bond of GeH₂(SiH₃)–SiH₃, attacked in water by HO₂⁻, as an oxidant, with 6 further water molecules", "context": "The cluster is a free molecule that stands for one site of SiGe, with no lattice to hold it. The etchant is met in the SC-1 clean. Clusters and etchants are crossed systematically, so this needn't be a workable etch, and one step's rate isn't a film's etch rate.", "cluster_smiles": "[SiH3][GeH2:1][SiH3:2]", "etchant_smiles": "[O-:3][OH:4]", "numbered_atoms": "1 is the centre, 2 leaves it, and 3 or an atom like it attacks, and parts from 4. Protons on N, O, S and halogens are free to move, so the names are of the starting forms.", "total_charge": -1, "method": {"search": "A learned potential (OrbMol-v2), with a correction for the solvent that we fitted to DFT, searched at random for the complexes, intermediates and saddles, with protons passing directly or by way of the other molecules. It kept only paths on which the named etchant breaks the named bond, though a water may bind the centre too, and which leave the cluster's other bonds whole. So an attack by another of the molecules, on another bond or on a capping group may be faster. Most of that search ran on a quicker network that we taught to copy the potential, which then refined the lowest. All structures are closed shells, so no path by way of radicals, or of the solid's own electrons and holes, was searched.", "structures_and_vibrations": "B3LYP-D4 in PySCF, in a C-PCM continuum of water with SMD's radii (but at least 2 Å for metals), then converged the lowest candidates, followed each saddle downhill to both its ends by relaxations in short steps, and gave the vibrations, by differences of its forces. Its basis is def2-SVP on H to F, and def2-TZVP on heavier atoms without the main groups' f functions, with diffuse functions on N, chalcogens and halogens. Every structure, vibration and energy here is from DFT or beyond. ", "energies": "Final energies are single points by PySCF, in the def2-TZVPD basis with density fitting, in SMD's continuum of water at 25 °C, with SMD18's radii for Br and I and at least 2 Å for each metal. Elements past Kr have def2's scalar-relativistic core potentials, and there is no other relativity, no spin–orbit coupling and no counterpoise correction. The second continuum is C-PCM, with 1.2 times the van der Waals radii (1.32 Å for H, and at least 2.4 Å for metals) and no surface tensions. The values in a vacuum are on the same structures. There most ions with two or more negative charges don't bind their last electrons, which only the basis holds in. CCSD(T) is a composite estimate of its basis limit in a vacuum, with ωB97M-V's solvation energy added: Hartree–Fock in quadruple zeta, MP2's correlation extrapolated from triple and quadruple zeta (both by PySCF), and Psi4's DLPNO-CCSD(T) less its local MP2 in triple zeta, with its normal cut-offs, but for a tight one on pairs and looser ones on triples. The bases are jun-cc-pV(n+d)Z for H, B to F and Al to Cl, cc-pwCVnZ for the d block, and aug-cc-pwCVnZ less its highest diffuse shell for the heavier p block, with core potentials from Cu on. The d block's outer cores and the heavier p block's d shells are correlated, and other cores are frozen. On 14 small reactions of ours, the local approximation was 0.014 eV (0.6% of their mean size) from canonical CCSD(T) on average, and at most 0.04 eV (3%), and bound every complex a little too weakly.", "charges_and_bond_orders": "Charges, Wiberg's bond orders (both in intrinsic atomic orbitals) and frontier levels are ωB97M-V's in SMD. Atoms are numbered by their lines in that point's own structure, and angles are in degrees.", "free_energies": "A free energy adds to each method's energy the zero-point and thermal terms of a rigid rotor and harmonic oscillator, with Grimme's free-rotor entropy for soft modes, at 1 mol/L. Each state is the lowest arrangement that was found for it, with no symmetry number or entropy of conformers, so values are for one bond. Changes of conformer and of hydrogen bonds, the moves of protons away from an intermediate's centre or within the reactants' and products' complexes, and a metal's uptake of water are all taken to be fast.", "barriers_and_rates": "The barrier is the largest rise in free energy along the path, from the separate reactants, their complex, or any intermediate that is reached before that rise's top. B3LYP-D4, with estimated thermal terms, judges which minima off the path are so reached. But where such a minimum seemed deep enough to raise the barrier, and its way in lay within about 30 kJ/mol of that top, ωB97M-V at 25 °C settles it for all methods. Every method's barrier is along the path that is lowest by ωB97M-V, which needn't be its own lowest. Rates are Eyring's, with no tunnelling or recrossing. The continuum is that of pure water at 25 °C at every temperature, which is a rough stand-in for a hot or concentrated bath, and its own entropy is counted in the energy. Bringing molecules together costs a gas's entropy here, so a barrier from the separate reactants probably grows too fast with temperature, by roughly 15 kJ/mol in 100 K, and these rates give no reliable activation energy."}, "known_errors": "These calculations missed their check against measurements, in every method. On 31 measured rates of molecules in water, ωB97M-V's barriers are 13 kJ/mol (17%) off on average, which is over a hundredfold in rate. It orders 49 of 53 clearly different pairs of molecules' rates rightly, but its differences are about as far off as the measured ones are large. Against 19 etch rates of Si, Ge and their compounds, each taken as one site's barrier, it's 27 kJ/mol (30%) off, and orders only 16 of 21 clear pairs rightly, so it doesn't predict selectivities. Its 22 activation energies are 30 kJ/mol (51%) too low on average. No molecule tested an oxidation, fluoride's attack on Si, or any bond of Si or Ge but Si–O, and nothing tested HfO₂, ZrO₂, a low-k film or any III–V compound but AlN. For bonds of Ge, ωB97M-V rightly makes SiGe slower than Si in TMAH, but with a barrier 40 kJ/mol (46%) too high. That of Ge in H₂O₂ is 57 (83%) too high, which wrongly makes it slower than Si there, though it really etches far faster. In our oxidations by peroxides, ωB97M-V is on average 14 kJ/mol (about 12% of the barrier) above CCSD(T) at 100 highest saddles whose O–O is over 1.7 Å, by up to 49, but on average level with it at 292 shorter ones. So a barrier with a long O–O is probably too high, and its choice between two mechanisms with unlike O–O lengths is unreliable. The products' complex is the lowest oxidised form that was found, which may lie further steps beyond the last saddle. In our own tests, three new searches in place of the one, with an earlier and less thorough way of following them up, moved 102 barriers by 4 kJ/mol (6%) on average, 13 of them by over 10, and by at most 26. Converging and vibrating the structures again in a triple-zeta basis on every atom moved 21 smaller cases' barriers by 1.2 kJ/mol (1.4%) on average, and by at most 4. The forces leave out the grid's response. Adding it, on a finer grid, moved 34 structures' free energies by 0.3 kJ/mol on average (0.4% of a typical barrier), and by at most 3.", "separate_reactants": {"about": "The zero of every level is the cluster alone at 1 mol/L, and the etchant together with its waters at 1 mol/L, each in the continuum. The etchant's waters are arranged as in a further search, for forms with fewer hydrogen bonds, whose softer vibrations lower the free energy. ", "cluster": {"centre": "Ge2", "centre's_charge": 0.05, "centre's_neighbours": [{"atoms": "Ge2–Si3", "group": "SiH₃, which leaves", "length_ang": 2.391, "bond_order": 1.0, "charge": 0.44}, {"atoms": "Ge2–Si1", "group": "SiH₃", "length_ang": 2.391, "bond_order": 1.0, "charge": 0.44, "angle_from_the_leaving_atom": 111}, {"atoms": "Ge2–H7", "group": "H", "length_ang": 1.545, "bond_order": 0.97, "charge": -0.07, "angle_from_the_leaving_atom": 109}, {"atoms": "Ge2–H8", "group": "H", "length_ang": 1.545, "bond_order": 0.97, "charge": -0.07, "angle_from_the_leaving_atom": 109}], "highest_filled_eV": -9.633, "lowest_empty_eV": 1.108}, "etchant_with_its_waters": {"molecules": "HO₂⁻ + 6 H₂O", "highest_filled_eV": -8.924}}, "mechanism": "oxidation in several steps", "lowest_path_found": [{"point": "the reactants' complex", "molecules": "GeSi₂H₈ + HO₂⁻ + 6 H₂O", "free_energy_at_25_C_kJ_per_mol": {"ωB97M-V": 30.1, "PBE0-D3(BJ)": 25.5, "r²SCAN-D4": 27.3, "LC-ωPBE-D3(BJ)": 28.2, "ωB97M-V in C-PCM": 33.1}, "energy_without_thermal_terms_by_ωB97M-V_kJ_per_mol": -31.0, "centre": "Ge2", "centre's_charge": 0.04, "centre's_neighbours": [{"atoms": "Ge2–Si3", "group": "SiH₃, which leaves", "length_ang": 2.39, "bond_order": 1.0, "charge": 0.43}, {"atoms": "Ge2–Si1", "group": "SiH₃", "length_ang": 2.391, "bond_order": 1.0, "charge": 0.43, "angle_from_the_leaving_atom": 110}, {"atoms": "Ge2–H15", "group": "H", "length_ang": 1.539, "bond_order": 0.96, "charge": -0.07, "angle_from_the_leaving_atom": 111}, {"atoms": "Ge2–H16", "group": "H", "length_ang": 1.546, "bond_order": 0.97, "charge": -0.07, "angle_from_the_leaving_atom": 109}]}, {"point": "saddle 1", "what": "Between the two ends of its descents, Si3–O4 forms.", "unstable_mode_per_cm": "44i", "that_mode_mostly_changes": ["Si3–O4"], "free_energy_at_25_C_kJ_per_mol": {"ωB97M-V": 46.4, "PBE0-D3(BJ)": 45.0, "r²SCAN-D4": 42.8, "LC-ωPBE-D3(BJ)": 51.1, "ωB97M-V in C-PCM": 34.5}, "energy_without_thermal_terms_by_ωB97M-V_kJ_per_mol": -23.8, "centre": "Ge2", "centre's_charge": 0.04, "centre's_neighbours": [{"atoms": "Ge2–Si3", "group": "SiH₃, which leaves", "length_ang": 2.387, "bond_order": 0.98, "charge": 0.47}, {"atoms": "Ge2–Si1", "group": "SiH₃", "length_ang": 2.392, "bond_order": 1.0, "charge": 0.43, "angle_from_the_leaving_atom": 110}, {"atoms": "Ge2–H15", "group": "H", "length_ang": 1.55, "bond_order": 0.96, "charge": -0.08, "angle_from_the_leaving_atom": 109}, {"atoms": "Ge2–H16", "group": "H", "length_ang": 1.542, "bond_order": 0.96, "charge": -0.08, "angle_from_the_leaving_atom": 115}], "other_changing_bonds": [{"atoms": "Si3–O4", "length_ang": 2.527, "bond_order": 0.11}]}, {"point": "intermediate 1", "what": "an intermediate with the bond whole", "molecules": "GeSi₂H₉O₂⁻ + 6 H₂O", "free_energy_at_25_C_kJ_per_mol": {"ωB97M-V": 28.9, "PBE0-D3(BJ)": 28.9, "r²SCAN-D4": 25.0, "LC-ωPBE-D3(BJ)": 44.2, "ωB97M-V in C-PCM": 13.6}, "energy_without_thermal_terms_by_ωB97M-V_kJ_per_mol": -43.7, "centre": "Ge2", "centre's_charge": -0.12, "centre's_neighbours": [{"atoms": "Ge2–Si3", "group": "SiH₃(O), which leaves", "length_ang": 2.559, "bond_order": 0.72, "charge": 0.69}, {"atoms": "Ge2–Si1", "group": "SiH₃", "length_ang": 2.408, "bond_order": 1.01, "charge": 0.38, "angle_from_the_leaving_atom": 116}, {"atoms": "Ge2–H15", "group": "H", "length_ang": 1.573, "bond_order": 0.96, "charge": -0.12, "angle_from_the_leaving_atom": 117}, {"atoms": "Ge2–H16", "group": "H", "length_ang": 1.573, "bond_order": 0.96, "charge": -0.12, "angle_from_the_leaving_atom": 117}]}, {"point": "saddle 2", "what": "Between the two ends of its descents, Ge2–O4 forms, Ge2–Si3 breaks, O4–O5 breaks and H31 moves from O11 to O5.", "unstable_mode_per_cm": "431i", "that_mode_mostly_changes": ["O4–O5", "Ge2–O4"], "free_energy_at_25_C_kJ_per_mol": {"ωB97M-V": 64.6, "PBE0-D3(BJ)": 52.5, "r²SCAN-D4": 29.9, "LC-ωPBE-D3(BJ)": 93.7, "ωB97M-V in C-PCM": 50.8}, "energy_without_thermal_terms_by_ωB97M-V_kJ_per_mol": -3.2, "centre": "Ge2", "centre's_charge": -0.11, "centre's_neighbours": [{"atoms": "Ge2–Si3", "group": "SiH₃(O), which leaves", "length_ang": 2.659, "bond_order": 0.5, "charge": 0.79}, {"atoms": "Ge2–Si1", "group": "SiH₃", "length_ang": 2.401, "bond_order": 1.01, "charge": 0.39, "angle_from_the_leaving_atom": 121}, {"atoms": "Ge2–O4", "group": "O(O)(Si)", "length_ang": 2.679, "bond_order": 0.15, "charge": -0.57, "hydrogen_bonds_accepted": 1, "angle_from_the_leaving_atom": 38}, {"atoms": "Ge2–H15", "group": "H", "length_ang": 1.569, "bond_order": 0.95, "charge": -0.12, "angle_from_the_leaving_atom": 120}, {"atoms": "Ge2–H16", "group": "H", "length_ang": 1.573, "bond_order": 0.94, "charge": -0.12, "angle_from_the_leaving_atom": 103}], "other_changing_bonds": [{"atoms": "O4–O5", "length_ang": 1.613, "bond_order": 0.83}]}, {"point": "the products' complex", "molecules": "GeSiH₆O + SiH₃O⁻ + 6 H₂O", "free_energy_at_25_C_kJ_per_mol": {"ωB97M-V": -402.5, "PBE0-D3(BJ)": -390.3, "r²SCAN-D4": -400.6, "LC-ωPBE-D3(BJ)": -391.9, "ωB97M-V in C-PCM": -416.2}, "energy_without_thermal_terms_by_ωB97M-V_kJ_per_mol": -480.3, "centre": "Ge2", "centre's_charge": 0.64, "centre's_neighbours": [{"atoms": "Ge2–Si3", "group": "SiH₃(O), which leaves", "length_ang": 4.39, "bond_order": 0, "charge": 1.01}, {"atoms": "Ge2–Si1", "group": "SiH₃", "length_ang": 2.389, "bond_order": 0.99, "charge": 0.43}, {"atoms": "Ge2–O5", "group": "OH", "length_ang": 1.823, "bond_order": 0.74, "charge": -0.83, "hydrogen_bonds_accepted": 2}, {"atoms": "Ge2–H15", "group": "H", "length_ang": 1.544, "bond_order": 0.93, "charge": -0.1}, {"atoms": "Ge2–H16", "group": "H", "length_ang": 1.544, "bond_order": 0.94, "charge": -0.1}], "imaginary_modes_counted_as_real_per_cm": ["19i"]}], "barrier": {"at_25_C_kJ_per_mol": {"ωB97M-V": 64.6, "PBE0-D3(BJ)": 52.5, "r²SCAN-D4": 42.8, "LC-ωPBE-D3(BJ)": 93.7, "ωB97M-V in C-PCM": 50.8}, "range_over_the_methods_kJ_per_mol": 50.9, "that_range_as_percent_of_ωB97M-V's_barrier": 79, "by_ωB97M-V_it_runs": "from the separate reactants to saddle 2", "its_parts_by_ωB97M-V_kJ_per_mol": {"energy_in_a_vacuum": -100.7, "the_continuum": 97.5, "zero_point_energy": 9.9, "thermal_enthalpy": -3.6, "minus_T_times_entropy": 61.6}, "the_same_rise_by_the_structures'_B3LYP-D4_kJ_per_mol": 64.3}, "rates": [{"celsius": 25, "barrier_by_ωB97M-V_kJ_per_mol": 64.6, "log10_of_the_rate_per_second_with_1_mol_per_L_of_etchant": {"ωB97M-V": 1.5, "PBE0-D3(BJ)": 3.6, "r²SCAN-D4": 5.3, "LC-ωPBE-D3(BJ)": -3.6, "ωB97M-V in C-PCM": 3.9}, "log10_of_the_dilute_rate_constant_from_the_separate_reactants_by_ωB97M-V_L_per_mol_s": 1.5}, {"celsius": 80, "barrier_by_ωB97M-V_kJ_per_mol": 75.8, "log10_of_the_rate_per_second_with_1_mol_per_L_of_etchant": {"ωB97M-V": 1.7, "PBE0-D3(BJ)": 3.4, "r²SCAN-D4": 4.8, "LC-ωPBE-D3(BJ)": -2.6, "ωB97M-V in C-PCM": 3.7}}], "net_reaction": {"about": "That bond's reaction with the neutral reagent, between separate molecules in the continuum with no explicit water, each at 1 mol/L but for water, which is pure. The path's own products may differ from these, as by taking up water. Against eight measured equilibria, ωB97M-V's net reactions are 28 kJ/mol (109%) too favourable for the four in which HF replaces a borate's OH, and 6 (47%) off on average for the rest.", "smiles": "OO + [SiH3][GeH2][SiH3] >> O + [SiH3][O][GeH2][SiH3]", "free_energy_at_25_C_kJ_per_mol": {"ωB97M-V": -418.4, "PBE0-D3(BJ)": -397.1, "r²SCAN-D4": -407.7, "LC-ωPBE-D3(BJ)": -411.7, "CCSD(T)": -424.4, "ωB97M-V in C-PCM": -416.4}, "energy_without_thermal_terms_by_ωB97M-V_kJ_per_mol": -433.1}, "starts_in_the_search": 8661, "series": ["Ge–SiH₃, with H or SiH₃ on the centre, in which what changes is the number of SiH₃ groups on the centre", "Ge(SiH₃)–SiH₃, with H or OH on the centre, in which what changes is the number of OH groups on the centre", "Ge(SiH₃)–SiH₃, with H or F on the centre, in which what changes is the number of F groups on the centre", "MH₂ with two M′H₃ groups, one of which leaves, in which what changes is the elements M and M′", "GeH₂(SiH₃)–SiH₃ with each etchant"], "structures_ang": {"the separate cluster": ["Si -1.481 -1.152 -0.720", "Ge -0.502 0.791 0.270", "Si 1.864 0.550 0.514", "H -1.223 -2.344 0.131", "H -2.951 -0.991 -0.875", "H -0.888 -1.396 -2.061", "H -0.806 2.025 -0.609", "H -1.141 1.042 1.655", "H 2.465 1.764 1.126", "H 2.170 -0.618 1.382", "H 2.494 0.328 -0.813"], "the reactants' complex": ["Si -1.170 -1.459 3.337", "Ge -0.034 0.327 2.224", "Si 2.198 -0.323 1.666", "O 0.824 -0.272 -1.743", "O 0.148 -0.155 -3.037", "O -0.590 -2.159 -0.665", "O -2.209 1.013 -2.246", "O 3.171 -1.284 -2.342", "O -1.130 3.106 -0.745", "O 1.363 2.226 -1.306", "O -2.955 -0.891 -0.346", "H -0.521 -1.738 4.646", "H -2.597 -1.123 3.581", "H -1.111 -2.695 2.514", "H -0.818 0.740 0.965", "H 0.017 1.554 3.163", "H 2.189 -1.573 0.865", "H 2.905 0.735 0.900", "H 2.958 -0.578 2.919", "H -0.714 0.269 -2.788", "H 0.008 -1.426 -1.044", "H -0.155 -2.456 0.147", "H -2.538 0.364 -1.581", "H -1.892 1.778 -1.711", "H 2.270 -0.883 -2.124", "H 3.713 -0.533 -2.625", "H -0.186 2.829 -0.893", "H -1.309 2.868 0.178", "H 1.188 1.230 -1.439", "H 1.990 2.279 -0.570", "H -2.091 -1.382 -0.382", "H -2.920 -0.388 0.482"], "saddle 1": ["Si 0.605 -2.917 3.170", "Ge 1.014 -0.651 2.521", "Si 2.818 -0.559 0.959", "O 0.824 -0.287 -0.570", "O 1.306 -0.376 -1.946", "O -1.083 -2.026 -0.396", "O -0.894 0.559 -3.325", "O -2.437 1.867 0.375", "O -0.319 3.208 -2.656", "O 0.196 2.140 -0.225", "O -2.826 -0.191 -1.478", "H 1.785 -3.461 3.895", "H -0.576 -3.032 4.069", "H 0.366 -3.776 1.981", "H 1.403 0.127 3.804", "H -0.304 -0.030 2.015", "H 2.934 -1.722 0.050", "H 3.089 0.746 0.311", "H 4.009 -0.733 1.872", "H 0.524 -0.066 -2.470", "H -0.298 -1.376 -0.456", "H -0.843 -2.773 -0.962", "H -1.629 0.315 -2.711", "H -0.759 1.524 -3.179", "H -1.463 2.004 0.242", "H -2.518 1.510 1.272", "H -0.104 2.911 -1.733", "H -1.103 3.770 -2.563", "H 0.820 2.534 0.401", "H 0.488 1.148 -0.354", "H -2.277 -0.921 -1.099", "H -2.751 0.534 -0.814"], "intermediate 1": ["Si 2.200 -2.527 -4.603", "Ge 0.827 -3.146 -2.724", "Si 0.533 -1.355 -0.919", "O 0.212 -0.148 0.488", "O 0.910 1.115 0.305", "O 0.206 2.603 2.611", "O -2.033 3.249 1.200", "O -0.827 2.579 -1.157", "O 1.064 -0.990 2.925", "O -1.077 0.470 3.944", "O -2.326 0.410 1.410", "H 3.574 -2.134 -4.168", "H 1.643 -1.341 -5.320", "H 2.388 -3.581 -5.644", "H 1.485 -4.504 -2.281", "H -0.475 -3.667 -3.436", "H -0.032 -0.409 -1.921", "H 2.004 -1.304 -0.696", "H -0.344 -2.255 -0.112", "H -1.652 0.403 3.148", "H 0.555 2.079 1.855", "H -0.205 1.925 3.195", "H -1.237 3.170 1.788", "H -2.487 4.067 1.454", "H -1.419 1.994 -1.655", "H -1.365 2.903 -0.395", "H 0.787 -0.728 2.007", "H 0.985 -1.955 2.944", "H 0.292 1.624 -0.292", "H -0.326 -0.130 3.726", "H -1.442 0.204 1.017", "H -2.416 1.377 1.303"], "saddle 2": ["Si -3.760 1.205 -0.307", "Ge -1.863 2.512 0.369", "Si 0.260 2.755 -1.212", "O 0.006 1.066 -0.892", "O 1.001 0.069 -1.678", "O 2.611 -1.337 1.679", "O 2.339 -3.537 0.021", "O 3.333 0.414 -0.278", "O -1.582 -2.377 0.841", "O 0.049 -0.282 1.518", "O 0.194 -2.525 -1.316", "H -5.020 1.436 0.462", "H -3.467 -0.253 -0.199", "H -4.095 1.459 -1.739", "H -1.681 2.157 1.886", "H -2.417 3.983 0.442", "H 1.476 2.552 -2.085", "H -0.627 3.513 -2.152", "H 0.826 3.718 -0.210", "H 1.845 0.218 -1.175", "H 2.536 -2.166 1.148", "H 1.690 -0.990 1.720", "H 2.047 -4.347 0.465", "H 1.546 -3.223 -0.490", "H 3.152 -0.195 0.486", "H 3.383 1.300 0.112", "H -1.068 -1.601 1.173", "H -2.434 -2.005 0.564", "H 0.045 0.253 0.687", "H -0.274 0.322 2.204", "H 0.448 -1.575 -1.429", "H -0.498 -2.517 -0.616"], "the products' complex": ["Si 2.526 -3.584 0.578", "Ge 1.409 -1.906 1.862", "Si -0.712 1.794 2.899", "O -0.637 1.265 1.379", "O 0.590 -0.876 0.600", "O -1.540 -1.586 -0.984", "O -0.515 -0.281 -3.231", "O 1.784 0.149 -1.632", "O -1.542 2.199 -2.380", "O 0.524 2.511 -0.667", "O -2.742 0.808 -0.194", "H 3.539 -2.948 -0.301", "H 3.200 -4.555 1.478", "H 1.536 -4.303 -0.263", "H 0.311 -2.458 2.798", "H 2.355 -0.990 2.667", "H -2.108 2.130 3.324", "H -0.210 0.784 3.883", "H 0.099 3.032 3.124", "H 0.129 -0.049 0.973", "H -0.740 -1.472 -0.415", "H -2.094 -0.812 -0.723", "H -2.513 1.340 -0.983", "H -0.906 -0.826 -2.506", "H 1.072 -0.017 -2.291", "H 1.439 -0.282 -0.811", "H -0.776 2.435 -1.788", "H -1.765 3.004 -2.870", "H 0.100 2.098 0.142", "H 1.082 1.787 -1.028", "H -0.905 0.608 -3.084", "H -1.992 1.000 0.443"]}, "run_times": ["search by a learned potential (OrbMol-v2) plus a model of solvation (32 atoms): 716 s on 32 vCPUs (Intel Xeon).", "convergence of saddles, with the descents to their ends, by B3LYP-D4 in C-PCM water, in PySCF, 2 runs (32 atoms): 678 to 875 s each on 16 vCPUs (AMD EPYC, Intel Xeon).", "relaxation of the lowest candidates by B3LYP-D4 in C-PCM water, in PySCF, 3 runs (32 atoms): 461 to 556 s each on 16 vCPUs (AMD EPYC, Intel Xeon).", "vibrations by B3LYP-D4 in C-PCM water, in PySCF, 5 runs (32 atoms): 644 to 1,097 s each on 32 vCPUs (AMD EPYC, Intel Xeon).", "search by a learned potential (OrbMol-v2) plus a model of solvation, 3 runs (11 to 21 atoms): 19 to 917 s each on 16 vCPUs (AMD EPYC).", "relaxation of the lowest candidates by B3LYP-D4 in C-PCM water, in PySCF, 5 runs (3 to 21 atoms): 17 to 841 s each on 4 vCPUs (AMD EPYC).", "vibrations by B3LYP-D4 in C-PCM water, in PySCF, 4 runs (3 to 12 atoms): 7 to 196 s each on 4 vCPUs (AMD EPYC).", "vibrations by B3LYP-D4 in C-PCM water, in PySCF (21 atoms): 324 s on 16 vCPUs (AMD EPYC).", "search by a learned potential (OrbMol-v2) plus a model of solvation, 2 runs (3 to 4 atoms): 10 to 60 s each on 4 vCPUs (AMD EPYC).", "def2-TZVPD single points in PySCF, in four functionals in SMD water, and in ωB97M-V also in C-PCM and a vacuum, 5 runs (32 atoms): 771 to 1,160 s each on 8 vCPUs (AMD EPYC, Intel Xeon).", "def2-TZVPD single points in PySCF, in four functionals in SMD water, and in ωB97M-V also in C-PCM and a vacuum, 5 runs (3 to 21 atoms): 18 to 374 s each on 4 vCPUs (AMD EPYC, Intel Xeon)."]}